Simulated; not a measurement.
{"formula": "Ca2MgCu3", "space_group": "P6_3/mmc", "property": "Bader charges", "method": {"name": "r²SCAN, with Bader's analysis of the density", "program": "our DFT code", "known_error": "In our tests on over 100 crystals, our DFT code's and VASP's mean charges of an element differed by 0.01 e in the median, and by about 0.3 e at most, in perchlorates, where our DFT code's match a calculation with all the electrons."}, "notes": ["A Bader charge is not an oxidation state: in a salt it's usually smaller, and in an alloy it also counts how the atoms share the space.", "Our own script averages the atoms' charges, and gives any maximum of the density on a bond between two like atoms of a non-metal or metalloid to those atoms.", "Electrons between the atoms, as in an electride, count as an atom's unless the density has a maximum there."], "structure": {"cell": {"a": 5.579, "c": 8.634}, "sites": [["Ca", "4f", "1/3", "2/3", 0.0635], ["Mg", "2a", 0, 0, 0], ["Cu", "6h", 0.8229, 0.6458, 0.25]], "relaxed_in": "r²SCAN", "starting_structure": "a calculated one from the Alexandria database"}, "values": {"mean_charges_e": {"Ca": 1.27, "Mg": 1.17, "Cu": -1.24}, "mean_basin_volumes_Å3": {"Ca": 14.7, "Mg": 9.6, "Cu": 25.8}}, "ground_state": {"method": "r²SCAN", "program": "our DFT code", "energy_above_hull_meV_per_atom": 89, "magnetic_order": "none"}, "run_times": {"this_property": ["Our DFT code, r²SCAN single point with Bader charges (12 atoms, 486 k-points): 34 s on 4 vCPUs (Intel Xeon)."]}}